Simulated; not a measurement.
{"material": "amorphous Mg₀.₇Al₀.₃O₀.₉₉N₀.₁₁ on 4H-SiC", "family": "amorphous insulators on GaN and silicon carbide", "design": {"channel": "4H-SiC", "host": "Mg", "guest": "Al", "share": 0.3, "nitrogen": 0.1}, "what": "one cell of amorphous Mg₀.₇Al₀.₃O₀.₉₉N₀.₁₁", "formula": "Al19Mg44N7O62", "method": "Quenched from the melt with the learned potential PET-MAD, which also gave the vibrations, and relaxed with its cell in r²SCAN (our DFT code). The gap with vibrations is from one snapshot, so its difference from the gap at rest is noisy. A gap is at Γ. It passes over one filled level for every 20 anions, and up to as many empty ones that are spread over fewer than ten atoms. The optical permittivity is from r²SCAN in VASP.", "check_against_measurements": {"summary": "Barriers for holes were compared with 18 photoemission values from three groups, mostly of simple oxides on GaN. A change of insulator within one group's values was 0.63 eV off, against 1.03 eV for predicting no change, but among the metal oxides alone it was hardly better than predicting no change. Barriers for electrons failed the same check (1.6 eV off, no better than no change), and oxynitrides, the interface's own dipole and the other properties are unchecked.", "properties": {"barrier for holes": {"bar": "missed, with an error in a change of 0.63 eV, where 0.5 was allowed and predicting no change gives 1.03", "least_change_taken_as_resolved": "0.65 eV"}}, "failed": {"barrier for electrons": "an error in a change of 1.63 eV, against a bar of 0.50 and 1.60 for predicting no change"}}, "known_limit": "Against 12 measured cases on GaN and SiC, ten of this method's conduction edges were within about 0.8 eV, as often high as low. MgO's was about 3 eV too low, and that of an oxide of Al and Ti 1.5 eV too high. So a change in the barrier for electrons between insulators was no better than predicting none.", "caveats": ["By our own rule, a cell is partly crystallised if its cations' strongest Bragg peak is over half a perfect crystal's. Glassy ones have 0.15 to 0.4 of it, and some lie between.", "The hybrid's gaps of these glasses can miss those of real films by about 2 eV either way. Silica's is 9.9 eV against a measured 8.9 (Afanas'ev and Stesmans, 2000), and MgO's barriers on GaN are 2.3 eV for holes and 0.1 for electrons, against a measured 1.2 and 2.8 (Supardan and colleagues, 2019)."], "quench_ps": 13.8, "partly_crystallised": false, "density_g_cm3": 2.797, "optical_permittivity_zz": 2.941, "gap_ev": {"r2scan": 2.829, "hse06": 3.649, "dielectric_dependent_pbe0": 5.129, "dielectric_dependent_pbe0_with_vibrations": 5.04}, "cations": {"Al": {"anions_around": 4.0, "median_bond_angstrom": 1.785}, "Mg": {"anions_around": 4.364, "median_bond_angstrom": 2.032}}, "largest_force_left_ev_angstrom": 0.038, "structure_from_learned_potential": {"lattice_angstrom": [[11.656, 0.0, 0.0], [0.0, 11.656, 0.0], [0.0, 0.0, 11.656]], "sites_fractional": [["Mg", 0.3375, 0.1756, 0.9997], ["Mg", 0.7678, 0.6791, 0.8618], ["Mg", 0.8349, 0.5052, 0.2685], ["O", 0.4676, 0.0492, 0.2273], ["O", 0.6962, 0.1245, 0.8115], ["Al", 0.9441, 0.0812, 0.0115], ["Mg", 0.2238, 0.7507, 0.9624], ["Al", 0.9824, 0.0394, 0.4154], ["Mg", 0.888, 0.2446, 0.6202], ["O", 0.5757, 0.3705, 0.4486], ["O", 0.2935, 0.6075, 0.5831], ["Al", 0.9378, 0.6494, 0.5335], ["O", 0.0571, 0.9756, 0.5311], ["O", 0.6696, 0.936, 0.6019], ["O", 0.654, 0.1902, 0.2733], ["N", 0.81, 0.3704, 0.3919], ["O", 0.3233, 0.2062, 0.3839], ["O", 0.8675, 0.7459, 0.9838], ["Mg", 0.1709, 0.3052, 0.7349], ["Mg", 0.8002, 0.2572, 0.864], ["Al", 0.1879, 0.7103, 0.5533], ["O", 0.2715, 0.8519, 0.8393], ["Mg", 0.976, 0.8588, 0.6305], ["O", 0.6799, 0.78, 0.1069], ["O", 0.4376, 0.9708, 0.6959], ["Mg", 0.1679, 0.9119, 0.4255], ["Mg", 0.0517, 0.8751, 0.1586], ["O", 0.0562, 0.9708, 0.0177], ["O", 0.5471, 0.7406, 0.6959], ["Mg", 0.5124, 0.9338, 0.5452], ["N", 0.4498, 0.6921, 0.2549], ["Mg", 0.2132, 0.4334, 0.929], ["O", 0.1235, 0.4247, 0.436], ["Al", 0.5689, 0.7385, 0.3532], ["Mg", 0.98, 0.844, 0.9115], ["Mg", 0.7093, 0.762, 0.626], ["Mg", 0.0591, 0.6802, 0.302], ["Mg", 0.8299, 0.0033, 0.7937], ["O", 0.0589, 0.2354, 0.6313], ["O", 0.6457, 0.6075, 0.3782], ["Al", 0.3004, 0.2474, 0.2348], ["Mg", 0.6938, 0.4908, 0.489], ["O", 0.8161, 0.5694, 0.1136], ["O", 0.51, 0.0595, 0.447], ["Mg", 0.5907, 0.8953, 0.7558], ["Mg", 0.4447, 0.5715, 0.9193], ["O", 0.232, 0.1285, 0.1737], ["O", 0.0562, 0.9667, 0.3011], ["O", 0.7115, 0.5762, 0.6447], ["Mg", 0.0534, 0.6055, 0.7626], ["Mg", 0.9575, 0.5883, 0.9794], ["Mg", 0.0553, 0.071, 0.678], ["O", 0.0302, 0.1808, 0.3866], ["Al", 0.6841, 0.2736, 0.4055], ["Mg", 0.9475, 0.3182, 0.0406], ["Al", 0.2933, 0.9208, 0.7084], ["O", 0.8747, 0.0729, 0.6422], ["Al", 0.824, 0.4849, 0.7061], ["O", 0.9677, 0.4104, 0.216], ["N", 0.4214, 0.2722, 0.1395], ["Mg", 0.8232, 0.8335, 0.3683], ["O", 0.4766, 0.7883, 0.4674], ["O", 0.7783, 0.3348, 0.0149], ["Al", 0.4387, 0.3195, 0.832], ["O", 0.8872, 0.5625, 0.8233], ["O", 0.2001, 0.3569, 0.2271], ["Mg", 0.7587, 0.2033, 0.1231], ["O", 0.6244, 0.6, 0.9044], ["O", 0.6625, 0.8554, 0.3388], ["Al", 0.1001, 0.4496, 0.1632], ["Al", 0.8157, 0.7203, 0.1229], ["O", 0.7518, 0.8327, 0.7928], ["Mg", 0.5432, 0.6865, 0.106], ["Al", 0.2275, 0.4652, 0.3403], ["O", 0.4013, 0.7205, 0.998], ["O", 0.8494, 0.7744, 0.5304], ["O", 0.4693, 0.1666, 0.8856], ["Mg", 0.3818, 0.1334, 0.7396], ["O", 0.273, 0.8354, 0.5876], ["N", 0.7804, 0.3394, 0.7158], ["O", 0.9224, 0.7751, 0.2228], ["O", 0.4199, 0.5097, 0.7584], ["Mg", 0.6448, 0.2364, 0.6771], ["O", 0.9234, 0.5105, 0.5951], ["O", 0.2056, 0.8004, 0.1334], ["O", 0.3696, 0.453, 0.3702], ["O", 0.4817, 0.2691, 0.69], ["O", 0.5534, 0.5014, 0.1378], ["O", 0.1683, 0.5687, 0.2344], ["Mg", 0.9634, 0.4431, 0.449], ["Mg", 0.2973, 0.9687, 0.1613], ["O", 0.304, 0.949, 0.3425], ["O", 0.0784, 0.6923, 0.9116], ["Mg", 0.3112, 0.6533, 0.1501], ["Mg", 0.0777, 0.1193, 0.2237], ["Mg", 0.1813, 0.9954, 0.8987], ["Mg", 0.4151, 0.3335, 0.4932], ["O", 0.627, 0.1285, 0.0598], ["O", 0.0013, 0.9395, 0.7776], ["Mg", 0.9197, 0.2705, 0.2937], ["Mg", 0.51, 0.5198, 0.3069], ["Mg", 0.6182, 0.0141, 0.3221], ["O", 0.1712, 0.4832, 0.7676], ["O", 0.3276, 0.5049, 0.0387], ["Mg", 0.7168, 0.8772, 0.9757], ["O", 0.8357, 0.0021, 0.415], ["Mg", 0.3459, 0.7842, 0.3564], ["O", 0.5694, 0.941, 0.9159], ["Mg", 0.4147, 0.7193, 0.6031], ["Mg", 0.1545, 0.2704, 0.4928], ["O", 0.5138, 0.3993, 0.939], ["Al", 0.5934, 0.0927, 0.9182], ["Al", 0.4466, 0.4106, 0.0759], ["O", 0.709, 0.1783, 0.5238], ["N", 0.9289, 0.1675, 0.1466], ["Mg", 0.678, 0.473, 0.0165], ["O", 0.3193, 0.0068, 0.9992], ["N", 0.0533, 0.7055, 0.6213], ["Al", 0.2928, 0.4869, 0.6737], ["O", 0.9385, 0.6014, 0.3871], ["Al", 0.3917, 0.0695, 0.3611], ["Al", 0.5343, 0.1717, 0.1697], ["Mg", 0.4134, 0.883, 0.9385], ["O", 0.8345, 0.9903, 0.9645], ["O", 0.1804, 0.7437, 0.4033], ["Al", 0.7636, 0.0391, 0.5459], ["N", 0.284, 0.2865, 0.8672], ["O", 0.2795, 0.3523, 0.6008], ["O", 0.9543, 0.1948, 0.9097], ["O", 0.0658, 0.45, 0.0167], ["O", 0.2223, 0.0539, 0.7343], ["Mg", 0.5758, 0.5793, 0.7409]]}, "structure_after_r2scan": {"lattice_angstrom": [[11.527, -0.071, -0.067], [-0.071, 11.721, -0.145], [-0.067, -0.145, 11.743]], "sites_fractional": [["Mg", 0.3282, 0.1673, 0.0036], ["Mg", 0.772, 0.6779, 0.8555], ["Mg", 0.835, 0.5035, 0.2644], ["O", 0.4671, 0.0484, 0.2275], ["O", 0.6972, 0.1124, 0.8207], ["Al", 0.944, 0.0798, 0.0155], ["Mg", 0.2232, 0.7567, 0.9625], ["Al", 0.9836, 0.0408, 0.4151], ["Mg", 0.8869, 0.2379, 0.6302], ["O", 0.5852, 0.3521, 0.4867], ["O", 0.2851, 0.6064, 0.571], ["Al", 0.9362, 0.6518, 0.5343], ["O", 0.0577, 0.9782, 0.5309], ["O", 0.6724, 0.9359, 0.6003], ["O", 0.6531, 0.1904, 0.2775], ["N", 0.8073, 0.3742, 0.3832], ["O", 0.3294, 0.2066, 0.3812], ["O", 0.8645, 0.7419, 0.9857], ["Mg", 0.1796, 0.307, 0.7336], ["Mg", 0.7856, 0.2562, 0.8622], ["Al", 0.1835, 0.7138, 0.5509], ["O", 0.2725, 0.8468, 0.8321], ["Mg", 0.9746, 0.8641, 0.636], ["O", 0.679, 0.7817, 0.1097], ["O", 0.443, 0.9676, 0.6957], ["Mg", 0.1671, 0.9132, 0.4255], ["Mg", 0.0504, 0.873, 0.1595], ["O", 0.0592, 0.9741, 0.0256], ["O", 0.5522, 0.749, 0.6942], ["Mg", 0.5133, 0.929, 0.5442], ["N", 0.4456, 0.6951, 0.2526], ["Mg", 0.2109, 0.4349, 0.928], ["O", 0.1227, 0.4223, 0.4321], ["Al", 0.5654, 0.7366, 0.356], ["Mg", 0.9698, 0.8481, 0.9137], ["Mg", 0.7119, 0.765, 0.6256], ["Mg", 0.0561, 0.6777, 0.3002], ["Mg", 0.8401, 0.0153, 0.8044], ["O", 0.0609, 0.2354, 0.6338], ["O", 0.6361, 0.603, 0.3802], ["Al", 0.3034, 0.2479, 0.234], ["Mg", 0.6947, 0.4925, 0.4877], ["O", 0.814, 0.5687, 0.1133], ["O", 0.5132, 0.0557, 0.4488], ["Mg", 0.6018, 0.9041, 0.7544], ["Mg", 0.4428, 0.572, 0.9156], ["O", 0.2336, 0.1278, 0.1718], ["O", 0.0556, 0.9682, 0.3008], ["O", 0.7118, 0.5777, 0.647], ["Mg", 0.0563, 0.6108, 0.7634], ["Mg", 0.9588, 0.5889, 0.9784], ["Mg", 0.0628, 0.0725, 0.6774], ["O", 0.0313, 0.1817, 0.3867], ["Al", 0.691, 0.2705, 0.4084], ["Mg", 0.9447, 0.3167, 0.0363], ["Al", 0.2965, 0.918, 0.7062], ["O", 0.8803, 0.0666, 0.6494], ["Al", 0.8243, 0.4847, 0.7049], ["O", 0.9688, 0.4119, 0.2119], ["N", 0.4249, 0.2732, 0.1391], ["Mg", 0.8231, 0.8326, 0.3697], ["O", 0.4741, 0.7818, 0.4701], ["O", 0.7733, 0.3357, 0.0149], ["Al", 0.4363, 0.302, 0.8442], ["O", 0.8909, 0.5616, 0.8217], ["O", 0.2023, 0.3563, 0.225], ["Mg", 0.7581, 0.2083, 0.1243], ["O", 0.6261, 0.6031, 0.9035], ["O", 0.6601, 0.8525, 0.342], ["Al", 0.1027, 0.4481, 0.1606], ["Al", 0.8132, 0.7183, 0.123], ["O", 0.7659, 0.8313, 0.7887], ["Mg", 0.5389, 0.6922, 0.1055], ["Al", 0.2288, 0.4645, 0.3403], ["O", 0.3987, 0.7212, 0.9967], ["O", 0.8487, 0.7752, 0.5283], ["O", 0.4656, 0.1565, 0.8929], ["Mg", 0.3913, 0.1229, 0.7378], ["O", 0.2749, 0.8353, 0.5839], ["N", 0.7788, 0.3402, 0.7164], ["O", 0.9216, 0.7722, 0.2243], ["O", 0.4156, 0.5413, 0.7479], ["Mg", 0.6332, 0.2712, 0.6421], ["O", 0.9183, 0.5128, 0.5912], ["O", 0.2035, 0.7988, 0.1344], ["O", 0.3748, 0.4502, 0.3681], ["O", 0.4782, 0.2648, 0.7021], ["O", 0.5515, 0.5052, 0.1326], ["O", 0.1698, 0.5672, 0.2365], ["Mg", 0.9615, 0.4461, 0.4477], ["Mg", 0.2957, 0.9657, 0.16], ["O", 0.3043, 0.9485, 0.343], ["O", 0.0764, 0.6966, 0.9136], ["Mg", 0.3063, 0.6547, 0.1474], ["Mg", 0.0777, 0.1162, 0.2219], ["Mg", 0.1731, 0.987, 0.8903], ["Mg", 0.4124, 0.3349, 0.4886], ["O", 0.6277, 0.1242, 0.0642], ["O", 0.0161, 0.9452, 0.7865], ["Mg", 0.9258, 0.2742, 0.2914], ["Mg", 0.5011, 0.5307, 0.2936], ["Mg", 0.6209, 0.0113, 0.3231], ["O", 0.1729, 0.4855, 0.7671], ["O", 0.3257, 0.5056, 0.0392], ["Mg", 0.7173, 0.8718, 0.9775], ["O", 0.8362, 0.0005, 0.417], ["Mg", 0.3421, 0.7834, 0.3587], ["O", 0.5716, 0.935, 0.9168], ["Mg", 0.4145, 0.7129, 0.6069], ["Mg", 0.15, 0.2737, 0.495], ["O", 0.5089, 0.4016, 0.9346], ["Al", 0.5933, 0.086, 0.9233], ["Al", 0.444, 0.4103, 0.0721], ["O", 0.728, 0.179, 0.5232], ["N", 0.9294, 0.1713, 0.1458], ["Mg", 0.6785, 0.4776, 0.0151], ["O", 0.3145, 0.9976, 0.9978], ["N", 0.0515, 0.7101, 0.625], ["Al", 0.2903, 0.4952, 0.6687], ["O", 0.9373, 0.602, 0.388], ["Al", 0.3945, 0.0685, 0.3614], ["Al", 0.5343, 0.1697, 0.1717], ["Mg", 0.4141, 0.8797, 0.9329], ["O", 0.8415, 0.9782, 0.9689], ["O", 0.1737, 0.7465, 0.4027], ["Al", 0.7682, 0.0376, 0.5499], ["N", 0.2795, 0.2849, 0.8751], ["O", 0.2813, 0.3569, 0.5992], ["O", 0.9402, 0.1851, 0.9077], ["O", 0.0644, 0.4501, 0.0153], ["O", 0.2295, 0.0519, 0.7314], ["Mg", 0.576, 0.5919, 0.7411]]}, "run_times": ["r²SCAN and HSE06 on the channel's crystal in our DFT code (8 atoms): 8 s on 16 vCPUs (Intel Xeon).", "melt, quench and vibrations of the glass with PET-MAD, 6 runs (132 atoms): 1,920 to 2,466 s each on 4 vCPUs (AMD EPYC).", "r²SCAN relaxation of the glass in our DFT code, 6 runs (132 atoms): 104 to 499 s each on 16 vCPUs (AMD EPYC, Intel Xeon).", "levels of the glass in our DFT code, once with HSE06 and twice with dielectric-dependent PBE0, 6 runs (132 atoms): 377 to 554 s each on 16 vCPUs (Intel Xeon).", "melt and quench of the insulator on the channel with PET-MAD, 10 runs (305 atoms): 877 to 1,864 s each on 16 vCPUs (AMD EPYC, Intel Xeon).", "r²SCAN relaxation of the stack in our DFT code, 10 runs (401 atoms): 151 to 727 s each on 16 vCPUs (AMD EPYC, Intel Xeon)."]}